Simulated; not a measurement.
{"formula": "Ti3Co2Ni", "space_group": "P4/mmm", "property": "magnetic ground state among collinear orders", "method": {"name": "r²SCAN", "program": "dft", "known_error": "On metals of V to Ni other than oxides and halides in our tests, it told rightly whether a magnet has a net moment or is an antiferromagnet in 82 of 96, made strong magnets' net moments 14% too large on average, and gave moments to 13 of 22 that have no magnetic order. Its competing phases and elements may have used any of our builds. Put on one zero, their energies agreed within 0.13 meV per atom in nine of ten, but about one magnetic run in fifty ended in another state."}, "notes": ["The moments are spins alone, and a site's is that within a sphere whose radius is about 0.4 of its atom's shortest bond.", "A label such as Ti1 counts that element's sites, in the structure's order.", "r²SCAN puts the magnetic metals Cr, Fe and Co too low in energy beside many of their compounds, so one that has been made can seem unstable, most of all where that element is among its competing phases.", "Plain r²SCAN's moments in the antiferromagnetic metals that we tested were about right where the measured ones are large, but 1 to 2 μB too high where those are about 2 μB or less. Plain r²SCAN also gives moments, small or large, to many metals that have no magnetic order."], "caution": "Some of these results are doubtful; see the notes after them.", "values": {"magnetic_order": "antiferromagnetic", "kind_of_order_is_decided_in_this_method": true, "net_moment_μB_per_formula_unit": 0.0, "site_moments_μB": {"Ti1": [0.26, -0.26], "Ti2": [0.15, -0.15], "Co": [1.43, -1.43]}, "list_of_orders": [{"order": "the ground state's order (spins opposed in none of the Co–Co pairs at 2.99 Å, none at 3.05 Å, all at 5.93 Å and none at 5.98 Å)", "energy_meV_per_magnetic_atom": -5.3}, {"order": "parallel spins (0.3 μB on Ni)", "energy_meV_per_magnetic_atom": -0.1}, {"order": "parallel spins on Co with Ni opposed (0.4 μB on Ni)", "energy_meV_per_magnetic_atom": 0}, {"order": "spins opposed in all of the Co–Ni pairs at 2.97 Å, 1/4 of the Co–Co pairs at 2.99 Å, none at 3.05 Å, none at 5.93 Å and half at 5.98 Å (0.3 μB on Ni)", "energy_meV_per_magnetic_atom": 29}]}, "structure": {"cell": {"a": 2.994, "c": 8.933}, "sites": [["Ti", "1a", 0, 0, 0], ["Ti", "2g", 0, 0, 0.3326], ["Co", "2h", 0.5, 0.5, 0.1686], ["Ni", "1d", 0.5, 0.5, 0.5]], "relaxed_in": "r²SCAN", "starting_structure": "a calculated one from the Alexandria database"}, "ground_state": {"method": "r²SCAN", "program": "dft", "energy_above_hull_meV_per_atom": 31}, "notes_on_the_results": {"notes": ["By their coarse meshes of k-points, the list's energies can be several meV off.", "Spins are parallel out to 5.20 Å, and opposed in all of the Co–Co pairs at 5.92 Å and in none at 5.99 Å. The spins form (001) layers 3.0 to 5.9 Å apart, two up and two down.", "This is the lowest state found from 15 collinear starts. The list's distances and energies, per Co, are from rougher runs with fewer k-points, on the structure relaxed from parallel spins. With the two compared states relaxed and with the full k-points, this state lies 4.2 meV per Co below parallel spins. The list leaves out further states, from +26 up."]}}